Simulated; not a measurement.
{"formula": "Ba2PuTcO6", "space_group": "Fm-3m", "property": "magnetic ground state among collinear orders", "method": {"name": "r²SCAN", "program": "dft", "known_error": "On compounds of Ce, Yb and the actinides in our tests, it told rightly whether a magnet has a net moment or is an antiferromagnet in 29 of 41, and gave moments to 30 of 43 that have no magnetic order."}, "notes": ["The moments are spins alone, and a site's is that within a sphere whose radius is about 0.4 of its atom's shortest bond. That holds only a third to three quarters of a 4d or 5d ion's spin.", "A partly filled 5f shell has several states in r²SCAN, and a calculation can end in one that is up to 0.1 eV per atom above the lowest, with another gap and another ranking of the magnetic orders.", "The moments on plutonium are the spins alone, without the orbital moment, which opposes the spin and is usually as large or larger. The real moments on plutonium, and their order, may be quite different, or they may vanish.", "The fillings of the 5f orbitals in these states weren't compared, so some of the difference between them may not be a coupling of the spins.", "r²SCAN puts the filled 5f levels of plutonium too high and the empty ones too low, so the real gap may be much wider than r²SCAN's, as it was by 1.5 to 2 eV in our tests of three dioxides."], "caution": "Some of these results are doubtful; see the notes after them.", "structure": {"cell": {"a": 8.44}, "sites": [["Ba", "8c", 0.25, 0.25, 0.25], ["Pu", "4a", 0, 0, 0], ["Tc", "4b", 0.5, 0.5, 0.5], ["O", "24e", 0.2612, 0, 0]], "relaxed_in": "r²SCAN", "starting_structure": "a calculated one from the Alexandria database"}, "values": {"magnetic_order": "antiferromagnetic", "kind_of_order_is_decided_in_this_method": true, "net_moment_μB_per_formula_unit": 0.0, "site_moments_μB": {"Pu": [3.48, -3.48], "Tc": [1.63, -1.63], "O": [0.07, -0.07, 0.04, -0.04]}, "list_of_orders": [{"order": "the ground state's order (spins opposed in half of the Pu–Tc pairs at 4.22 Å)", "energy_meV_per_magnetic_atom": -126}, {"order": "Pu opposed to Tc (spins opposed in all of the Pu–Tc pairs at 4.22 Å)", "energy_meV_per_magnetic_atom": -94}, {"order": "spins opposed in 2/3 of the Pu–Tc pairs at 4.22 Å", "energy_meV_per_magnetic_atom": -86}, {"order": "spins opposed in 1/3 of the Pu–Tc pairs at 4.22 Å", "energy_meV_per_magnetic_atom": -55}, {"order": "parallel spins", "energy_meV_per_magnetic_atom": 0}]}, "ground_state": {"method": "r²SCAN", "program": "dft", "energy_above_hull_meV_per_atom": 6}, "notes_on_the_results": {"notes": ["By their coarse meshes of k-points, the list's energies can be several meV off.", "Spins are opposed in half of the Pu–Tc pairs at 4.22 Å and in half of the Pu–Pu pairs at 5.97 Å. The spins form (111) layers 2.4 Å apart, two up and two down. The pairs that O bridges at over 140° are Pu–O–Tc at 4.22 Å (180°), half opposed.", "This is the lowest state found from six collinear starts. The list's distances and energies, per Pu or Tc atom, are from rougher runs with fewer k-points, on the structure relaxed from parallel spins. With the two compared states relaxed and with the full k-points, this state lies 131 meV per Pu or Tc atom below parallel spins. The list leaves out further states, from −23 up.", "In its magnetic order, a distortion strains the crystal by up to 0.2% and shifts atoms by up to 0.03 Å, which is averaged out in the structure that is given.", "Its bands and formation energy have no values with spin–orbit coupling, since the further runs for that didn't find the crystal's gap again, even without the coupling.", "The sizes of their spin moments in μB with the coupling, and in brackets without it, are: Pu 3.30 (3.48), Tc 1.62 (1.60)."]}}